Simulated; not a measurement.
{"formula": "BaAg2Sn2", "space_group": "I4/mmm", "property": "surface energy and work function", "of": {"face": "(0 0 1)", "termination": "half a plane of Ba, with Sn at 1.44 Å beneath it as cut"}, "method": {"name": "r²SCAN on a slab", "program": "dft", "known_error": "In our r²SCAN tests, work functions were 0.2 eV too low on average and up to 0.7 (37 faces of 16 crystals), and five elements' mean surface energies within 21% of measurement; compounds' are untested."}, "notes": ["The surface stress is rough: in our test on one face of a metal, it went from 0.8 to 1.9 N/m with the mesh and the thickness.", "The cut leaves half of one plane on each side, and a face that ends in a whole plane can have very different values.", "The cut breaks 17.0 Ba–Ag (3.76 Å), 17.0 Ba–Sn (3.72 Å) and 4.3 Sn–Sn (2.89 Å) bonds per nm², for the two new faces together.", "The slab is bare and stoichiometric. A learned potential (PET-OMat) chose its cut and starting positions, from which r²SCAN relaxed it. A reconstruction may have been missed, and no other thickness was tried.", "The values leave out spin–orbit coupling."], "caution": "The crystal's structure or ground state is in some doubt; see the notes after the results.", "values": {"surface_energy_J_per_m2": 0.84, "work_function_eV": 2.37, "tensile_surface_stress_averaged_over_directions_N_per_m": 0.0, "outer_atoms_move_out_from_slab_middle_A": {"Ba": -0.47}}, "structure": {"cell": {"a": 4.85, "c": 11.504}, "sites": [["Ba", "2a", 0, 0, 0], ["Ag", "4d", 0, 0.5, 0.25], ["Sn", "4e", 0, 0, 0.3746]], "relaxed_in": "r²SCAN", "starting_structure": "a measured one from the Crystallography Open Database", "slab": {"atoms": 30, "thickness_A": 17.3, "surface_cell": {"a": 6.86, "b": 6.86, "gamma": 90.0}}}, "ground_state": {"method": "r²SCAN", "program": "dft", "energy_above_hull_meV_per_atom": 0, "magnetic_order": "none"}, "notes_on_the_results": {"notes": ["Another cut of this face gives 0.81 J/m², as the mean of its two sides.", "The remaining notes are on the crystal's structure and ground state.", "Learned potentials relaxed some other structures of this formula and put them higher, and DFT didn't calculate them, so one may still be lower."]}, "run_times": {"this_property": ["The learned potential PET-OMat, first guess at the structure, which DFT may not use (5 atoms): 8 s on 4 vCPUs (AMD EPYC).", "The learned potential PET-OMat, screening and relaxations of candidate slabs, 3 runs (at most 112 atoms): from 41 s (1 face) to 4.1 min (13 faces) on 16 vCPUs, summing to 5.5 min.", "r²SCAN relaxation in a fixed cell, 5 runs (cell with vacuum): from 58 s (20 atoms, 64 k-points, 4 steps) to 96 s (40 atoms, 24 k-points, 5 steps) on 16 vCPUs (AMD EPYC), summing to 6.4 min.", "r²SCAN single point, 8 runs: from 22 s (10 atoms, 768 k-points) to 1.7 min (40 atoms, 54 k-points, cell with vacuum) on 16 vCPUs (AMD EPYC), summing to 8.6 min.", "r²SCAN single point, 2 runs (5 atoms): 80 s (2,160 k-points) and 92 s (1,584 k-points) on 4 vCPUs (AMD EPYC).", "Together these used 5.7 vCPU-hours.", "These runs were for 5 cuts of its faces together."]}}